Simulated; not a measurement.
{"material": "amorphous SiO₂/largely crystalline HfO₂ with an oxide layer of 75% Po and 25% Lu", "family": "dipole layers between amorphous silica and largely crystalline hafnia", "design": {"dopant": "Lu", "codopant": "Po", "share": 75}, "added_cations_1e14_per_cm2": {"Lu": 1.81, "Po": 5.44}, "method": "Learned potentials made this structure. NEP89 quenched the two films, and PET-MAD relaxed them, and then, with every mass set to 25 u, melted the middle of the stack at 5000 K, held it at 3200 K for 4.5 ps, cooled it to 1400 K in 9 ps and then to 100 K, and relaxed it. r²SCAN at 500 eV (PAW, Γ point, dipole correction) then relaxed it for up to 12 steps, towards 0.12 eV/Å. Atoms tagged 0 stayed where the potentials put them, and those tagged 2 moved as one body. The undoped stacks' and crystalline oxides' values were calculated beforehand in the DFT code, with the same PAW files. A threshold shift is the vacuum step of a blank, which is the same stack with a layer of HfO₂, less this stack's.", "check_against_measurements": "This method missed its check: for six elements, differences between mean shifts were 0.32 V off, where 0.25 was allowed and predicting no change gives 0.44. That supports a large change's direction, and not its size. The other quantities are unchecked. No measured shift was compared for Lu. No measured shift was compared for Po.", "limits": "There is no silicon channel, gate metal or fixed charge, and the layer was put at the interface by hand. The potentials have no explicit long-range electrostatics. PET-MAD's energies favour large dipoles more than r²SCAN's do, so it probably exaggerates differences between layers. The slab's free faces can set its gap. The melt's height is fixed by an assumed volume for each oxide, which the added thickness mostly repeats.", "note": "This is one small glass. Its step scatters from glass to glass by 0.6 to 1.2 V, depending on the layer, so only the mean of many is a prediction. A state's shares are as the DFT code divides it among the atoms, and another division would give other shares.", "zero_of_the_shifts": "The blank only adds HfO₂ to HfO₂, which should shift nothing, yet its vacuum step lies 0.26 ± 0.05 V from that of the stack with no layer, for an unknown cause. So the zero of these shifts is unsure by about that much, and those from the blank were mostly more negative than the measured ones.", "threshold_shift_of_all_cells_V": {"mean": -0.796, "standard_error": 0.071, "cells": 125, "mean_from_the_stack_with_no_layer": -0.527}, "r2SCAN": {"vacuum_step_hafnia_less_silica_eV": -0.352, "slab_gap_eV": 3.389, "highest_filled_state_shares": {"O": 0.95, "Si": 0.0, "Hf": 0.04, "Po": 0.0, "Lu": 0.0}, "lowest_empty_state_shares": {"O": 0.47, "Si": 0.04, "Hf": 0.02, "Po": 0.46, "Lu": 0.0}, "threshold_shift_V": -1.017, "largest_force_left_eV_per_angstrom": 0.193, "dopants": {"Lu": {"effective_coordination_number": 5.05, "oxygen_bond_angstrom": 2.24, "share_of_its_oxygens_on_Si": 0.0, "share_of_its_oxygens_on_Hf": 1.0}, "Po": {"effective_coordination_number": 3.82, "oxygen_bond_angstrom": 2.095, "share_of_its_oxygens_on_Si": 0.27, "share_of_its_oxygens_on_Hf": 0.73}}, "Si_O_Si_bridges": 44, "oxygens_on_one_Si": 8, "O_O_bonds": 0}, "structure_from_the_learned_potentials": {"cell_angstrom": [10.5, 10.5, 29.0], "elements": "O O Si O O O O Si Si O O Si O O O Si O O Si Si Si O O Si O O O Si O O Si Si O O O O O Si Si O O O Si Si O O Si O O Si O O O O O O O O O Si O Si Si O O O O Si Si O O Si Hf O O O Hf Hf O O O Hf O Hf O Hf Hf O O Hf Hf O O O O Hf O O O O Hf Hf O Hf Hf O O O O O O O O O Hf Hf Hf Hf O O O O O Hf O O Hf O O O O Hf O O O Hf Hf O O O Hf O O O O O Po Lu Po O O O O Po O Po O Lu O O O O O O Po Po O", "tags": "10001011101011000110110111110011001110110101000100010101111001010000100011221212111121222222212221121212211211221112122212211111111212221122122111111111111111111111111", "positions_angstrom": [[0.639, 4.211, 11.582], [0.514, 7.755, 7.871], [7.578, 5.099, 5.91], [5.448, 2.96, 7.264], [5.646, 0.914, 14.247], [6.96, 9.418, 5.693], [6.762, 6.635, 12.507], [9.812, 4.796, 10.851], [2.938, 0.362, 9.408], [1.35, 4.02, 5.326], [2.765, 4.824, 14.077], [0.034, 3.964, 6.31], [1.593, 0.856, 10.207], [5.521, 8.108, 10.792], [3.249, 5.728, 5.556], [6.077, 6.374, 8.164], [7.47, 6.648, 5.336], [9.93, 5.903, 9.655], [0.845, 10.304, 11.21], [3.808, 7.034, 6.32], [7.711, 2.784, 11.141], [8.86, 3.594, 10.334], [5.039, 7.69, 5.491], [8.42, 9.546, 11.419], [0.919, 8.826, 10.549], [7.947, 9.588, 9.886], [7.365, 1.583, 10.122], [4.785, 3.913, 11.176], [6.71, 7.757, 7.597], [0.316, 5.029, 7.501], [7.896, 0.494, 9.083], [4.35, 8.987, 11.452], [4.504, 6.445, 7.694], [2.979, 3.756, 7.397], [7.355, 10.054, 12.515], [3.963, 10.264, 10.539], [8.963, 5.444, 12.085], [4.164, 3.02, 8.221], [8.387, 6.797, 12.726], [8.844, 8.049, 11.787], [4.05, 3.232, 5.073], [1.851, 6.494, 9.574], [5.555, 2.891, 5.658], [6.228, 10.011, 13.684], [9.461, 0.794, 8.504], [3.743, 1.508, 8.629], [9.966, 0.881, 6.974], [3.138, 7.947, 11.51], [0.534, 10.145, 6.662], [2.902, 4.169, 5.806], [2.411, 9.718, 8.401], [6.396, 6.065, 9.717], [6.595, 4.036, 5.146], [0.98, 6.882, 12.218], [0.008, 2.388, 6.698], [4.028, 4.919, 16.298], [3.908, 2.981, 12.163], [4.394, 3.789, 9.615], [1.494, 10.461, 12.672], [0.559, 6.25, 8.512], [9.084, 4.483, 5.744], [5.842, 6.565, 11.148], [1.488, 8.949, 7.316], [6.358, 3.637, 11.354], [8.576, 0.774, 6.164], [6.12, 1.372, 5.483], [6.996, 5.216, 7.445], [7.029, 0.372, 6.419], [1.728, 7.453, 10.905], [2.605, 8.134, 6.43], [6.599, 0.377, 8.043], [6.583, 7.89, 5.972], [9.334, 0.178, 19.79], [10.41, 8.843, 19.855], [6.555, 5.648, 23.919], [1.636, 0.4, 22.113], [1.717, 2.376, 18.83], [2.747, 9.147, 22.395], [6.328, 10.007, 17.714], [9.413, 3.898, 21.914], [3.877, 2.181, 15.417], [1.612, 7.748, 19.447], [9.071, 10.498, 17.729], [9.066, 3.947, 19.681], [4.112, 2.15, 23.883], [0.557, 10.483, 16.979], [0.16, 0.397, 23.5], [4.166, 0.401, 21.919], [9.361, 2.15, 23.874], [2.75, 2.15, 22.404], [7.997, 5.647, 22.391], [9.36, 5.653, 23.87], [6.556, 9.143, 23.919], [4.454, 1.389, 18.301], [1.304, 2.148, 23.927], [5.411, 0.394, 23.504], [4.163, 3.897, 21.92], [1.836, 9.166, 17.865], [1.428, 1.831, 16.844], [6.882, 3.896, 22.112], [3.653, 5.616, 18.382], [5.41, 7.395, 23.497], [10.435, 6.393, 19.093], [5.411, 3.896, 23.505], [7.998, 2.147, 22.397], [8.08, 5.615, 20.298], [2.699, 6.01, 20.077], [1.633, 3.898, 22.114], [5.128, 4.327, 19.028], [4.023, 9.841, 16.565], [9.41, 7.397, 21.908], [6.883, 0.396, 22.11], [8.222, 7.499, 17.82], [0.69, 4.686, 15.901], [2.911, 8.133, 16.272], [0.158, 3.898, 23.502], [7.862, 9.151, 16.801], [2.747, 5.65, 22.397], [1.302, 5.65, 23.921], [9.414, 0.402, 21.912], [1.642, 2.499, 14.146], [4.161, 7.395, 21.913], [6.555, 2.144, 23.923], [5.328, 0.896, 16.381], [8.325, 2.098, 20.122], [6.786, 2.218, 16.681], [2.343, 3.606, 15.928], [1.306, 7.128, 14.952], [9.024, 6.996, 14.185], [2.903, 9.058, 20.266], [3.082, 2.267, 20.292], [0.158, 7.397, 23.494], [7.945, 9.236, 20.241], [1.63, 7.398, 22.102], [4.113, 9.146, 23.869], [7.997, 9.147, 22.389], [7.854, 3.717, 16.148], [9.232, 3.136, 14.881], [6.881, 7.397, 22.102], [1.304, 9.145, 23.919], [8.851, 7.428, 19.747], [9.362, 9.148, 23.865], [4.111, 5.65, 23.875], [0.407, 3.506, 19.611], [4.869, 9.419, 12.93], [0.608, 0.719, 19.019], [4.9, 5.559, 14.575], [10.343, 6.325, 16.937], [0.857, 5.302, 13.586], [1.729, 9.665, 15.342], [9.818, 0.348, 14.946], [8.111, 2.273, 12.605], [6.752, 5.178, 15.494], [5.079, 2.576, 19.933], [4.373, 7.411, 15.05], [9.971, 1.854, 13.536], [4.646, 5.518, 11.562], [4.349, 9.534, 18.708], [6.862, 9.344, 15.021], [8.836, 4.406, 17.714], [9.731, 0.055, 11.487], [1.938, 6.698, 17.529], [9.955, 8.607, 16.197], [4.231, 7.539, 17.998], [0.186, 8.771, 14.237], [3.325, 1.478, 13.513], [2.554, 3.936, 17.923]]}, "structure_after_r2SCAN": {"cell_angstrom": [10.5, 10.5, 29.0], "elements": "O O Si O O O O Si Si O O Si O O O Si O O Si Si Si O O Si O O O Si O O Si Si O O O O O Si Si O O O Si Si O O Si O O Si O O O O O O O O O Si O Si Si O O O O Si Si O O Si Hf O O O Hf Hf O O O Hf O Hf O Hf Hf O O Hf Hf O O O O Hf O O O O Hf Hf O Hf Hf O O O O O O O O O Hf Hf Hf Hf O O O O O Hf O O Hf O O O O Hf O O O Hf Hf O O O Hf O O O O O Po Lu Po O O O O Po O Po O Lu O O O O O O Po Po O", "tags": "10001011101011000110110111110011001110110101000100010101111001010000100011221212111121222222212221121212211211221112122212211111111212221122122111111111111111111111111", "positions_angstrom": [[0.346, 4.232, 11.774], [0.514, 7.755, 7.871], [7.578, 5.099, 5.91], [5.448, 2.96, 7.264], [5.582, 0.811, 14.437], [6.96, 9.418, 5.693], [6.655, 6.846, 12.516], [9.672, 4.894, 10.874], [2.881, 0.401, 9.389], [1.35, 4.02, 5.326], [2.706, 5.147, 14.031], [0.034, 3.964, 6.31], [1.512, 0.961, 10.1], [5.364, 8.139, 10.697], [3.249, 5.728, 5.556], [6.077, 6.374, 8.164], [7.47, 6.648, 5.336], [9.931, 5.935, 9.644], [0.772, 10.427, 11.127], [3.808, 7.034, 6.32], [7.638, 2.851, 11.079], [8.743, 3.708, 10.27], [5.039, 7.69, 5.491], [8.33, 9.721, 11.467], [0.866, 8.95, 10.468], [7.952, 9.608, 9.906], [7.365, 1.621, 10.078], [4.711, 3.972, 11.161], [6.71, 7.757, 7.597], [0.316, 5.029, 7.501], [7.896, 0.501, 9.077], [4.256, 9.039, 11.439], [4.504, 6.445, 7.694], [2.979, 3.756, 7.397], [7.16, 10.344, 12.37], [3.852, 10.33, 10.565], [8.721, 5.657, 11.932], [4.164, 3.02, 8.221], [8.292, 6.923, 12.81], [8.759, 8.306, 12.072], [4.05, 3.232, 5.073], [1.844, 6.551, 9.57], [5.555, 2.891, 5.658], [6.178, 10.036, 13.642], [9.461, 0.794, 8.504], [3.743, 1.508, 8.629], [9.966, 0.881, 6.974], [3.019, 8.024, 11.575], [0.534, 10.145, 6.662], [2.902, 4.169, 5.806], [2.411, 9.718, 8.401], [6.399, 6.109, 9.724], [6.595, 4.036, 5.146], [0.774, 6.992, 12.078], [0.008, 2.388, 6.698], [3.974, 5.396, 16.254], [3.811, 3.042, 12.131], [4.348, 3.833, 9.593], [1.477, 10.603, 12.569], [0.559, 6.25, 8.512], [9.084, 4.483, 5.744], [5.794, 6.638, 11.126], [1.488, 8.949, 7.316], [6.265, 3.641, 11.336], [8.576, 0.774, 6.164], [6.12, 1.372, 5.483], [6.996, 5.216, 7.445], [7.029, 0.372, 6.419], [1.639, 7.557, 10.864], [2.605, 8.134, 6.43], [6.599, 0.377, 8.043], [6.583, 7.89, 5.972], [9.109, 0.704, 19.619], [10.197, 9.406, 19.806], [6.356, 6.212, 23.773], [1.437, 0.964, 21.967], [1.501, 2.916, 18.764], [2.548, 9.71, 22.249], [6.295, 10.343, 17.326], [9.214, 4.462, 21.769], [3.918, 2.607, 15.308], [1.419, 8.279, 19.382], [8.94, 10.886, 17.543], [8.857, 4.502, 19.523], [3.914, 2.714, 23.737], [0.393, 10.993, 16.844], [-0.038, 0.96, 23.354], [3.967, 0.964, 21.773], [9.162, 2.713, 23.728], [2.551, 2.713, 22.258], [7.798, 6.211, 22.245], [9.161, 6.216, 23.724], [6.358, 9.706, 23.774], [4.737, 1.804, 18.447], [1.105, 2.712, 23.781], [5.213, 0.958, 23.358], [3.964, 4.46, 21.774], [1.427, 9.553, 17.74], [1.395, 2.294, 16.782], [6.683, 4.459, 21.966], [3.534, 6.116, 18.353], [5.211, 7.958, 23.352], [10.273, 6.946, 18.998], [5.212, 4.459, 23.359], [7.8, 2.71, 22.251], [7.888, 6.17, 20.143], [2.523, 6.514, 20.002], [1.434, 4.461, 21.968], [5.034, 4.848, 18.989], [3.778, 10.438, 16.853], [9.212, 7.96, 21.762], [6.684, 0.96, 21.964], [8.114, 7.899, 17.662], [0.679, 5.097, 15.864], [2.85, 8.68, 16.36], [-0.041, 4.461, 23.357], [7.848, 9.447, 16.529], [2.548, 6.213, 22.251], [1.104, 6.214, 23.775], [9.216, 0.965, 21.766], [1.614, 2.756, 14.115], [3.962, 7.959, 21.767], [6.357, 2.708, 23.778], [5.283, 1.374, 16.452], [8.105, 2.655, 19.946], [6.781, 2.703, 16.476], [2.363, 3.998, 15.876], [1.342, 7.553, 14.801], [9.066, 6.863, 14.225], [2.732, 9.63, 20.106], [2.923, 2.776, 20.14], [-0.041, 7.961, 23.349], [7.677, 9.776, 20.054], [1.431, 7.962, 21.957], [3.914, 9.709, 23.724], [7.798, 9.71, 22.243], [7.835, 4.184, 15.901], [9.286, 3.628, 14.628], [6.682, 7.96, 21.956], [1.106, 9.708, 23.774], [8.673, 7.979, 19.622], [9.163, 9.712, 23.719], [3.912, 6.214, 23.729], [0.211, 4.128, 19.43], [4.81, 9.468, 12.891], [0.362, 1.281, 18.868], [4.728, 6.126, 14.542], [10.24, 6.762, 16.861], [0.741, 5.66, 13.689], [1.719, 10.144, 15.208], [9.818, 0.757, 14.82], [8.091, 2.396, 12.546], [6.607, 5.518, 15.229], [4.952, 3.155, 19.98], [4.318, 7.954, 15.2], [9.988, 2.254, 13.363], [4.615, 5.576, 11.538], [4.453, 9.992, 18.862], [7.054, 9.15, 14.666], [8.717, 4.925, 17.511], [9.678, 0.19, 11.481], [1.863, 7.147, 17.462], [9.902, 8.966, 16.022], [4.124, 8.06, 18.042], [0.24, 9.194, 14.142], [3.239, 1.679, 13.583], [2.531, 4.361, 17.862]]}, "run_times": ["melt and quench of 2 cells with the learned potential PET-MAD, 64 runs (167 atoms): 2,198 to 5,566 s each on 4 vCPUs (AMD EPYC, Intel Xeon).", "r²SCAN relaxation, 126 runs (167 atoms): 464 to 2,508 s each on 16 vCPUs (AMD EPYC, Intel Xeon).", "HSE06 single point, 4 runs (167 atoms): 649 to 1,400 s each on 16 vCPUs (AMD EPYC, Intel Xeon)."]}